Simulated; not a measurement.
{"formula": "CsNa2Gd2(BO3)(PO4)2", "space_group": "Cmcm", "property": "orbital make-up of the electronic states", "method": {"name": "r²SCAN, with Löwdin's projections of the states", "program": "our DFT code", "known_error": "In our tests on 61 crystals, our DFT code and VASP agreed within 0.05 eV on a centre and 1 point on a share nine times in ten, but another choice of orbitals often changes a share by 10 to 60% of itself, and typically moves a centre by 0.1 eV, or by 0.3 for an early metal's d and 0.7 for a metal's p."}, "notes": ["Our DFT code projects the states on free atoms' orbitals, made orthogonal by Löwdin's method, and our own script averages over energy, so counts and shares are approximate.", "A shell's centre is the mean energy of the middle 80% of its filled states, over all its element's atoms, and its marks are the means around their 10% and 90% points. Its count includes its share of the bonds, so a formally empty shell has one too.", "What a shell has below the lowest energy that is counted, as in the 2s bands of N, O and F, is left out, so its count can be short.", "r²SCAN puts Gd's filled 4f states about 3 eV too high, and its empty ones too low.", "Energies are from the valence-band top, and states are counted down to −12 eV, or −17 for Cs 5p. A shell may have gaps between its marks, so its centre is a mean and needn't be a level. Weight in a distant band can pull a mark far out, and the centre too.", "The shares of the highest filled and the lowest empty state are means over any states that are degenerate with them. Those within 0.3 eV can differ, since a flatter band nearby can outweigh that state.", "The rest of the states lies in shells that aren't named, such as most elements' outer s, or in no orbital, as between the atoms. Most metals' empty p shells aren't projected on, so their neighbours' counts and shares take in part of that weight.", "The empty d shell of Cs isn't projected on, so the other atoms' shares take in part of that weight.", "The d shell of Gd is wide enough to take in part of the neighbours' states, so its weight in the filled states can be too high.", "These states are calculated without spin–orbit coupling, which would split Cs 5p and Gd 4f.", "The remaining notes are on the crystal's structure and ground state.", "The gap in r²SCAN is typically 20 to 30% too narrow, by our tests.", "r²SCAN can choose the wrong magnetic order, or give one to a crystal that really has none."], "structure": {"cell": {"a": 7.033, "b": 15.176, "c": 10.674}, "sites": [["Cs", "4c", 0, 0.0169, 0.25], ["Na", "8g", 0.241, 0.2599, 0.25], ["Gd", "8f", 0, 0.3808, 0.0281], ["B", "4c", 0, 0.4814, 0.25], ["P", "8f", 0, 0.1837, 0.525], ["O", "4c", 0, 0.3896, 0.25], ["O", "8f", 0, 0.224, 0.1076], ["O", "8f", 0, 0.2638, 0.6153], ["O", "8f", 0, 0.4777, 0.6354], ["O", "16h", 0.1774, 0.1271, 0.5491]], "relaxed_in": "r²SCAN", "starting_structure": "a calculated one from the Open Quantum Materials Database"}, "values": {"filled_shells": {"Cs 5p": {"electrons_per_atom": 6.0, "centre_eV": -6.6, "lower_mark_eV": -6.7, "upper_mark_eV": -6.2}, "Gd 5d": {"electrons_per_atom": 1.2, "centre_eV": -2.93, "lower_mark_eV": -5.6, "upper_mark_eV": -0.7}, "Gd 4f": {"electrons_per_atom": 7.1, "centre_eV": -2.0, "lower_mark_eV": -2.4, "upper_mark_eV": -1.4}, "B 2p": {"electrons_per_atom": 1.0, "centre_eV": -3.85, "lower_mark_eV": -5.0, "upper_mark_eV": -3.0}, "P 3p": {"electrons_per_atom": 1.0, "centre_eV": -4.69, "lower_mark_eV": -5.1, "upper_mark_eV": -3.2}, "O 2p": {"electrons_per_atom": 5.0, "centre_eV": -2.31, "lower_mark_eV": -5.2, "upper_mark_eV": -0.4}}, "shares_within_0.3_eV_of_the_valence_band_top_percent": {"O 2p": 92, "Gd 4f": 5, "Gd 5d": 1, "the rest": 2}, "shares_within_0.3_eV_of_the_conduction_band_bottom_percent": {"Gd 4f": 97, "O 2p": 1, "Gd 5d": 1, "the rest": 1}, "shares_of_the_highest_filled_state_percent": {"O 2p": 89, "Gd 4f": 8, "Gd 5d": 1, "the rest": 1}, "shares_of_the_lowest_empty_state_percent": {"Gd 4f": 98, "Gd 5d": 1, "the rest": 1}}, "ground_state": {"method": "r²SCAN", "program": "our DFT code", "energy_above_hull_meV_per_atom": 0, "magnetic_order": "antiferromagnetic"}, "notes_on_the_results": {"notes": ["The highest energy at which Cs 5p holds most of the states is −6.44 eV, and the next band begins 0.65 eV above that."]}, "run_times": {"this_property": ["Our DFT code, r²SCAN single point with density of states (38 atoms, 48 k-points, 486-point k-mesh for the density of states, spin-polarised): 12 min on 16 vCPUs (Intel Xeon)."]}}